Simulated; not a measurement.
{"series": "Responses to fields and strains: Hf0.5Zr0.5O2 with 2n Al on cation sites and n anion vacancies, in a cell of 32 formula units, as a (111) film at +2% strain", "what_changes": "the number n", "about": "These values are gathered from the members' own records, and the series may have further members that aren't given here. A pair of members is compared in the methods that have both. The methods disagree on it if two put it in opposite orders, each by more than any stated margin, and it's otherwise too close to tell if one is within that margin. Signs are counted likewise. A percentage is null where the mean size is within the margin. Agreement between methods doesn't show that they're right.", "quantities": [{"quantity": "the polar phase's static permittivity normal to the film", "methods_and_checks": ["DFT, for one domain at 0 K, from structures that the learned potential PET-MAD proposed. Each functional has its own relaxations. Against measurements, the static permittivity of stress-free cells in r²SCAN+rVV10 had errors of −31 to +145% (8 values) in HfO2 and its alloys and −11 to +27% (6 values) in ZrO2 and its alloys."], "members": [{"member": "n = 0 (Hf16Zr16O64)", "r²SCAN+rVV10": 23.8, "r²SCAN": 24.7, "PBEsol": 25.2, "LDA": 23.6}, {"member": "n = 1 (Hf15Zr15Al2O63)", "r²SCAN+rVV10": 26.7, "r²SCAN": 27.4}, {"member": "n = 2 (Hf14Zr14Al4O62)", "note": "No value in r²SCAN+rVV10. It relaxed to a structure nearer to the tetragonal phase."}], "agreement": {"margin": 0.3, "all methods": {"on_each_member's_sign": {"agree": 2, "disagree": 0}, "on_each_pair's_order": {"agree": 1, "disagree": 0}}, "r²SCAN against r²SCAN+rVV10": {"on_each_member's_sign": {"agree": 2, "disagree": 0}, "on_each_pair's_order": {"agree": 1, "disagree": 0}, "mean_difference": 0.8, "mean_absolute_difference_as_percent_of_the_mean_size": 3.2, "mean_absolute_difference_in_changes_between_members_as_percent_of_their_mean_size": 6.9}}}, {"quantity": "the polar phase's e33, in C/m²", "methods_and_checks": ["DFT, for one domain at 0 K, from structures that the learned potential PET-MAD proposed. Each functional has its own relaxations. Signs are for an axis along the polarisation, as counted from the fluorite structure. This quantity wasn't checked against measurements in HfO2 or ZrO2."], "members": [{"member": "n = 0 (Hf16Zr16O64)", "r²SCAN+rVV10": -1.49, "r²SCAN": -1.49, "PBEsol": -1.42, "LDA": -1.47}, {"member": "n = 1 (Hf15Zr15Al2O63)", "r²SCAN+rVV10": -1.22, "r²SCAN": -1.23}, {"member": "n = 2 (Hf14Zr14Al4O62)", "note": "No value in r²SCAN+rVV10. It relaxed to a structure nearer to the tetragonal phase."}], "agreement": {"margin": 0.015, "all methods": {"on_each_member's_sign": {"agree": 2, "disagree": 0}, "on_each_pair's_order": {"agree": 1, "disagree": 0}}, "r²SCAN against r²SCAN+rVV10": {"on_each_member's_sign": {"agree": 2, "disagree": 0}, "on_each_pair's_order": {"agree": 1, "disagree": 0}, "mean_difference": -0.005, "mean_absolute_difference_as_percent_of_the_mean_size": 0.4, "mean_absolute_difference_in_changes_between_members_as_percent_of_their_mean_size": 3.7}}}, {"quantity": "the polar phase's d33 with its plane clamped, in pm/V", "methods_and_checks": ["DFT, for one domain at 0 K, from structures that the learned potential PET-MAD proposed. Each functional has its own relaxations. Signs are for an axis along the polarisation, as counted from the fluorite structure. This quantity wasn't checked against measurements in HfO2 or ZrO2."], "members": [{"member": "n = 0 (Hf16Zr16O64)", "r²SCAN+rVV10": -1.32, "r²SCAN": -1.55, "PBEsol": -1.1, "LDA": -0.76}, {"member": "n = 1 (Hf15Zr15Al2O63)", "r²SCAN+rVV10": 3.0, "r²SCAN": 2.47}, {"member": "n = 2 (Hf14Zr14Al4O62)", "note": "No value in r²SCAN+rVV10. It relaxed to a structure nearer to the tetragonal phase."}], "agreement": {"margin": 0.05, "all methods": {"on_each_member's_sign": {"agree": 2, "disagree": 0}, "on_each_pair's_order": {"agree": 1, "disagree": 0}}, "r²SCAN against r²SCAN+rVV10": {"on_each_member's_sign": {"agree": 2, "disagree": 0}, "on_each_pair's_order": {"agree": 1, "disagree": 0}, "mean_difference": -0.38, "mean_absolute_difference_as_percent_of_the_mean_size": 17.6, "mean_absolute_difference_in_changes_between_members_as_percent_of_their_mean_size": 6.9}}}, {"quantity": "the monoclinic phase's static permittivity normal to the film, with its long axis (when stress-free) at about 55° to the film's normal, its twofold axis at about 55° to the film's normal and the normal within its obtuse angle", "methods_and_checks": ["DFT, for one domain at 0 K, from structures that the learned potential PET-MAD proposed. Each functional has its own relaxations. Against measurements, the static permittivity of stress-free cells in r²SCAN+rVV10 had errors of −31 to +145% (8 values) in HfO2 and its alloys and −11 to +27% (6 values) in ZrO2 and its alloys."], "members": [{"member": "n = 0 (Hf16Zr16O64)", "r²SCAN+rVV10": 20.5, "r²SCAN": 20.9, "PBEsol": 21.3, "LDA": 20.2}, {"member": "n = 1 (Hf15Zr15Al2O63)", "r²SCAN+rVV10": 19.6, "r²SCAN": 19.7, "PBEsol": 20.4, "LDA": 19.5}, {"member": "n = 2 (Hf14Zr14Al4O62)", "note": "Its own record lists a doubt. The monoclinic phase's ions don't respond linearly to fields of ±1 MV/cm in r²SCAN+rVV10, so its linear values may hold only for much smaller ones.", "r²SCAN+rVV10": 23.2, "PBEsol": 27.5}], "agreement": {"margin": 0.2, "all methods": {"on_each_member's_sign": {"agree": 3, "disagree": 0}, "on_each_pair's_order": {"agree": 3, "disagree": 0}}, "PBEsol against r²SCAN+rVV10": {"on_each_member's_sign": {"agree": 3, "disagree": 0}, "on_each_pair's_order": {"agree": 3, "disagree": 0}, "mean_difference": 1.97, "mean_absolute_difference_as_percent_of_the_mean_size": 9.3, "mean_absolute_difference_in_changes_between_members_as_percent_of_their_mean_size": 97.2}, "r²SCAN against r²SCAN+rVV10": {"on_each_member's_sign": {"agree": 2, "disagree": 0}, "on_each_pair's_order": {"agree": 1, "disagree": 0}, "mean_difference": 0.25, "mean_absolute_difference_as_percent_of_the_mean_size": 1.2, "mean_absolute_difference_in_changes_between_members_as_percent_of_their_mean_size": 33.3}, "LDA against r²SCAN+rVV10": {"on_each_member's_sign": {"agree": 2, "disagree": 0}, "on_each_pair's_order": {"agree": 1, "disagree": 0}, "mean_difference": -0.2, "mean_absolute_difference_as_percent_of_the_mean_size": 1.0, "mean_absolute_difference_in_changes_between_members_as_percent_of_their_mean_size": 22.2}}}, {"quantity": "the tetragonal phase's static permittivity normal to the film, with its fourfold axis at about 55° to the film's normal", "methods_and_checks": ["DFT, for one domain at 0 K, from structures that the learned potential PET-MAD proposed. Each functional has its own relaxations. Against measurements, the static permittivity of stress-free cells in r²SCAN+rVV10 had errors of −31 to +145% (8 values) in HfO2 and its alloys and −11 to +27% (6 values) in ZrO2 and its alloys."], "members": [{"member": "n = 1 (Hf15Zr15Al2O63)", "note": "In every method the tetragonal cell has distorted with the cell's own period, and only 50 to 57% of the Hf and Zr that could have eight bonds keep them. That can halve its permittivity.", "r²SCAN+rVV10": 34.0, "r²SCAN": 35.8, "PBEsol": 37.7, "LDA": 34.0}, {"member": "n = 2 (Hf14Zr14Al4O62)", "note": "In every method the tetragonal cell has distorted with the cell's own period, and only 29 to 43% of the Hf and Zr that could have eight bonds keep them. That can halve its permittivity.", "r²SCAN+rVV10": 23.0, "PBEsol": 27.3}], "agreement": {"margin": 0.3, "all methods": {"on_each_member's_sign": {"agree": 2, "disagree": 0}, "on_each_pair's_order": {"agree": 1, "disagree": 0}}, "PBEsol against r²SCAN+rVV10": {"on_each_member's_sign": {"agree": 2, "disagree": 0}, "on_each_pair's_order": {"agree": 1, "disagree": 0}, "mean_difference": 4.0, "mean_absolute_difference_as_percent_of_the_mean_size": 14.0, "mean_absolute_difference_in_changes_between_members_as_percent_of_their_mean_size": 5.5}}}]}